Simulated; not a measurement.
{"formula": "AgCd2AlO4", "space_group": "I-42m", "property": "point defect", "of": {"defect": "Ag on Cd's site"}, "method": {"name": "r²SCAN supercell at one k-point, searched from several starting structures in PBEsol, corrected for its size, and set against HSE06's band edges", "program": "VASP 6.6.1, with our DFT code for the band edges and the permittivity, and pydefect 0.10.1 for the correction", "known_error": "This sort of defect wasn't checked systematically, but donors' levels deeper than 0.1 eV were 0.4 eV from measured ones on average, and anion vacancies' 0.6 eV, and localised holes were up to 0.8 eV too deep; formation energies were 0.5 eV off for Schottky and Frenkel pairs, nearly all in halides, and a like calculation of neutral oxygen vacancies was 0.8 eV off."}, "notes": ["Charges from +1 to −3 were calculated, in a supercell of 64 atoms whose images lie 10.2 Å apart. There, at one mean-value k-point, away from Γ, VASP relaxed 18 defect structures with PBEsol, and then, with r²SCAN, the best at each charge that the defect held. A relaxation stops, often at its first step in the second functional, once it is predicted to gain under 4 meV more in the first or 8 meV in the second, and that gain is counted. One that runs out of steps may have up to 50 meV left. The size correction (after Kumagai and Oba) uses a static permittivity of 9.7 to 19.1 by axis.", "Where Ag has a partly filled d or f shell, its levels are less sure, since r²SCAN misplaces such a shell.", "Only the nearest neighbours are listed, so longer bonds may be left out.", "The remaining notes are on the crystal's structure and ground state.", "r²SCAN puts Cu's and Ag's filled d levels too high, so such a compound's gap is typically 0.8 to 1.5 eV too narrow, and can close."], "caution": "Some of these results are doubtful; see the notes after them.", "structure": {"cell": {"a": 5.116, "c": 8.756}, "sites": [["Ag", "2a", 0, 0, 0], ["Cd", "4d", 0, 0.5, 0.25], ["Al", "2b", 0, 0, 0.5], ["O", "8i", 0.2011, 0.2011, 0.3854]], "relaxed_in": "r²SCAN", "starting_structure": "a calculated one from the Alexandria database"}, "values": {"host_band_gap_eV": 1.36, "stable_charges": [0, -1], "further_charges_may_be_stable": true, "transition_levels": [{"charges": "0/-1", "above_valence_band_eV": 0.95, "below_conduction_band_eV": 0.41, "kind": "hole localised at the defect"}], "formation_energy_with_fermi_level_at_valence_band_top_eV": {"0": 1.44, "-1": 2.39}, "formation_energy_with_fermi_level_in_mid_gap_eV": 1.44, "growth_for_these_energies": {"chemical_potentials_from_elements_at_0_K_eV": {"Ag": 0.0, "Cd": -1.6}, "in_equilibrium_with": ["the phases into which the crystal would decompose, in its place", "elemental Ag", "solid CdO from the Materials Project", "solid AgAlO₂ from the Materials Project", "solid Al₂O₃ from the Materials Project"]}, "unpaired_electrons": {"0": 1, "-1": 0}, "capture_of_a_carrier": {"charge_before": 0, "captures": "electron", "zero_phonon_line_eV": 0.41, "relaxation_energy_eV": 0.59, "mean_phonon_energy_meV": 49, "huang_rhys_factor": null, "classical_barrier_to_nonradiative_capture_eV": 0.01, "emission_peak_if_radiative_eV": null, "emission_width_at_300_K_eV": null}}, "ground_state": {"method": "r²SCAN", "program": "our DFT code", "energy_above_hull_meV_per_atom": 93, "magnetic_order": "none"}, "notes_on_the_results": {"notes": ["Aligned by the mean electrostatic potential, HSE06's valence-band top lies 0.81 eV below r²SCAN's, and its conduction-band bottom 0.30 eV above r²SCAN's, whose gap is 0.25 eV with the supercell's settings. Unless it is said below, a deep level stays put while those edges move, so its depth changes by that edge's shift.", "At the level (0/−1) the hole is localised on a single Ag (one with 4 O neighbours). Its energy is taken from the orbital that it empties, in the distorted cell with that orbital filled, since r²SCAN would spread it out, and moves with the valence-band top from r²SCAN to HSE06. It isn't known whether the defect can turn positive, since no starting structure put a second hole into the first one's distortion.", "At a charge of −1, it has 4 O at 2.32 to 2.35 Å, where Cd had 4 O at 2.19 Å. At a charge of 0 the defect has the localised hole. 54% of its orbital is on one Ag, with 26% in all on three O and 8% on another Ag nearby. The first Ag's 4 bonds to O, of 2.32 to 2.35 Å, change by between −0.19 and +0.07 Å. The Ag moves 0.21 Å relative to those neighbours.", "By these energies the crystal can't form from O₂ at 1000 K and 1 bar (−1.10 eV for O), so, of the growths that its competing phases allow, the one that needs the least of that gas is taken, whether or not it is the best. These energies put the crystal 93 meV per atom above its competing phases of other formulas, so it is taken as level with them, which narrows the chemical potentials' range or fixes them.", "At a charge of 0 the defect can capture an electron from the conduction-band bottom, which frees 0.41 eV. The atoms then move, by 6.1 amu^½ Å in mass-weighted distance, and give 0.59 eV to phonons, which is more than that, so it gives off no light. Of that relaxation, 0.26 eV is the correction for the cell's size, mostly for the ions' polarisation beyond it. The motion and its forces are only those within the cell. By the forces that set off that motion, the phonons' mean energy is 49 meV, and so the Huang–Rhys factor is 12. The two states' parabolas cross 0.01 eV up, which is the classical barrier to capture without light. Any error in HSE06's gap passes into these energies. Stiff modes rule the phonons' mean energy, and far softer ones the atoms' motion, so that Huang–Rhys factor can't be trusted. In our tests in GaN, this method's emission peaks were 0.15 to 0.9 eV too low.", "By this method a hole also traps itself in the perfect crystal, by 0.47 eV, so no more than the rest of its depth binds it to the defect.", "No growth is in equilibrium with so unstable a crystal. Its own atoms' chemical potentials are on average 0.09 eV higher than those that are used, and one element's may be many times that, which would shift the formation energies, but not the levels."]}, "run_times": {"this_property": ["Our DFT code, r²SCAN single point (8 atoms, 75 k-points): 6 s on 4 vCPUs (AMD EPYC).", "Our DFT code, HSE06 single point with band energies (8 atoms, 147 k-points, bands at 2 k-points): 8.9 min on 16 vCPUs (AMD EPYC).", "Our DFT code, r²SCAN single point with band energies (8 atoms, 6×6×6 k-mesh, bands at 4 k-points): 7 s on 4 vCPUs (AMD EPYC).", "Our DFT code, r²SCAN DFPT Γ-point phonons, permittivity and Born charges with their ground state (8 atoms, 300 k-points, 9×9×9 k-mesh for the density and further k-points of its own for the field's response): 67 s on 16 vCPUs (AMD EPYC).", "Our DFT code, r²SCAN DFPT Γ-point phonons with their ground state (8 atoms, 12×12×12 k-mesh): 79 s on 16 vCPUs (AMD EPYC).", "pydefect, finite-size charge corrections, 25 runs: 2 to 3 s each on 4 vCPUs (AMD EPYC), summing to 54 s.", "Its runs, timed or not, include those on the perfect crystal, and any on an element, but not those behind its hull of competing phases."]}}